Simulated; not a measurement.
{"subject": "A step of wet etching: the Si–Ge bond of Si(OSiH₃)₂(GeH₃)–GeH₃, attacked in water by H₂O₂, as an oxidant, with 3 further water molecules", "context": "The cluster is a free molecule that stands for one site of SiGe under its native oxide, with no lattice to hold it. The etchant is met in peroxide baths. Clusters and etchants are crossed systematically, so this needn't be a workable etch, and one step's rate isn't a film's etch rate.", "cluster_smiles": "[SiH3]O[Si:1]([GeH3])(O[SiH3])[GeH3:2]", "etchant_smiles": "[OH:3][OH:4]", "numbered_atoms": "1 is the centre, 2 leaves it, and 3 or an atom like it attacks, and parts from 4. Protons on N, O, S and halogens are free to move, so the names are of the starting forms.", "total_charge": 0, "method": {"search": "A learned potential (OrbMol-v2), with a correction for the solvent that we fitted to DFT, searched at random for the complexes, intermediates and saddles, with protons passing directly or by way of the other molecules. It kept only paths on which the named etchant breaks the named bond, though a water may bind the centre too, and which leave the cluster's other bonds whole. So an attack by another of the molecules, on another bond or on a capping group may be faster. Most of that search ran on a quicker network that we taught to copy the potential, which then refined the lowest. All structures are closed shells, so no path by way of radicals, or of the solid's own electrons and holes, was searched.", "structures_and_vibrations": "B3LYP-D4 in PySCF, in a C-PCM continuum of water with SMD's radii (but at least 2 Å for metals), then converged the lowest candidates, followed each saddle downhill to both its ends by relaxations in short steps, and gave the vibrations, by differences of its forces. Its basis is def2-SVP on H to F, and def2-TZVP on heavier atoms without the main groups' f functions, with diffuse functions on N, chalcogens and halogens. Every structure, vibration and energy here is from DFT or beyond. ", "energies": "Final energies are single points by PySCF, in the def2-TZVPD basis with density fitting, in SMD's continuum of water at 25 °C, with SMD18's radii for Br and I and at least 2 Å for each metal. Elements past Kr have def2's scalar-relativistic core potentials, and there is no other relativity, no spin–orbit coupling and no counterpoise correction. The second continuum is C-PCM, with 1.2 times the van der Waals radii (1.32 Å for H, and at least 2.4 Å for metals) and no surface tensions. The values in a vacuum are on the same structures. There most ions with two or more negative charges don't bind their last electrons, which only the basis holds in. CCSD(T) is a composite estimate of its basis limit in a vacuum, with ωB97M-V's solvation energy added: Hartree–Fock in quadruple zeta, MP2's correlation extrapolated from triple and quadruple zeta (both by PySCF), and Psi4's DLPNO-CCSD(T) less its local MP2 in triple zeta, with its normal cut-offs, but for a tight one on pairs and looser ones on triples. The bases are jun-cc-pV(n+d)Z for H, B to F and Al to Cl, cc-pwCVnZ for the d block, and aug-cc-pwCVnZ less its highest diffuse shell for the heavier p block, with core potentials from Cu on. The d block's outer cores and the heavier p block's d shells are correlated, and other cores are frozen. On 14 small reactions of ours, the local approximation was 0.014 eV (0.6% of their mean size) from canonical CCSD(T) on average, and at most 0.04 eV (3%), and bound every complex a little too weakly.", "charges_and_bond_orders": "Charges, Wiberg's bond orders (both in intrinsic atomic orbitals) and frontier levels are ωB97M-V's in SMD. Atoms are numbered by their lines in that point's own structure, and angles are in degrees.", "free_energies": "A free energy adds to each method's energy the zero-point and thermal terms of a rigid rotor and harmonic oscillator, with Grimme's free-rotor entropy for soft modes, at 1 mol/L. Each state is the lowest arrangement that was found for it, with no symmetry number or entropy of conformers, so values are for one bond. Changes of conformer and of hydrogen bonds, the moves of protons away from an intermediate's centre or within the reactants' and products' complexes, and a metal's uptake of water are all taken to be fast.", "barriers_and_rates": "The barrier is the largest rise in free energy along the path, from the separate reactants, their complex, or any intermediate that is reached before that rise's top. B3LYP-D4, with estimated thermal terms, judges which minima off the path are so reached. But where such a minimum seemed deep enough to raise the barrier, and its way in lay within about 30 kJ/mol of that top, ωB97M-V at 25 °C settles it for all methods. Every method's barrier is along the path that is lowest by ωB97M-V, which needn't be its own lowest. Rates are Eyring's, with no tunnelling or recrossing. The continuum is that of pure water at 25 °C at every temperature, which is a rough stand-in for a hot or concentrated bath, and its own entropy is counted in the energy. Bringing molecules together costs a gas's entropy here, so a barrier from the separate reactants probably grows too fast with temperature, by roughly 15 kJ/mol in 100 K, and these rates give no reliable activation energy."}, "known_errors": "These calculations missed their check against measurements, in every method. On 31 measured rates of molecules in water, ωB97M-V's barriers are 13 kJ/mol (17%) off on average, which is over a hundredfold in rate. It orders 49 of 53 clearly different pairs of molecules' rates rightly, but its differences are about as far off as the measured ones are large. Against 19 etch rates of Si, Ge and their compounds, each taken as one site's barrier, it's 27 kJ/mol (30%) off, and orders only 16 of 21 clear pairs rightly, so it doesn't predict selectivities. Its 22 activation energies are 30 kJ/mol (51%) too low on average. No molecule tested an oxidation, fluoride's attack on Si, or any bond of Si or Ge but Si–O, and nothing tested HfO₂, ZrO₂, a low-k film or any III–V compound but AlN. For bonds of Ge, ωB97M-V rightly makes SiGe slower than Si in TMAH, but with a barrier 40 kJ/mol (46%) too high. That of Ge in H₂O₂ is 57 (83%) too high, which wrongly makes it slower than Si there, though it really etches far faster. In our oxidations by peroxides, ωB97M-V is on average 14 kJ/mol (about 12% of the barrier) above CCSD(T) at 100 highest saddles whose O–O is over 1.7 Å, by up to 49, but on average level with it at 292 shorter ones. So a barrier with a long O–O is probably too high, and its choice between two mechanisms with unlike O–O lengths is unreliable. The products' complex is the lowest oxidised form that was found, which may lie further steps beyond the last saddle. In our own tests, three new searches in place of the one, with an earlier and less thorough way of following them up, moved 102 barriers by 4 kJ/mol (6%) on average, 13 of them by over 10, and by at most 26. Converging and vibrating the structures again in a triple-zeta basis on every atom moved 21 smaller cases' barriers by 1.2 kJ/mol (1.4%) on average, and by at most 4. The forces leave out the grid's response. Adding it, on a finer grid, moved 34 structures' free energies by 0.3 kJ/mol on average (0.4% of a typical barrier), and by at most 3.", "separate_reactants": {"about": "The zero of every level is the cluster alone at 1 mol/L, and the etchant together with its waters at 1 mol/L, each in the continuum.", "cluster": {"centre": "Si3", "centre's_charge": 1.13, "centre's_neighbours": [{"atoms": "Si3–Ge5", "group": "GeH₃, which leaves", "length_ang": 2.393, "bond_order": 0.92, "charge": 0.18}, {"atoms": "Si3–O2", "group": "O(Si)", "length_ang": 1.647, "bond_order": 0.73, "charge": -1.0, "hydrogen_bonds_accepted": 0, "angle_from_the_leaving_atom": 110}, {"atoms": "Si3–Ge4", "group": "GeH₃", "length_ang": 2.393, "bond_order": 0.92, "charge": 0.18, "angle_from_the_leaving_atom": 115}, {"atoms": "Si3–O6", "group": "O(Si)", "length_ang": 1.648, "bond_order": 0.73, "charge": -1.0, "hydrogen_bonds_accepted": 0, "angle_from_the_leaving_atom": 107}], "highest_filled_eV": -8.925, "lowest_empty_eV": 0.889}, "etchant_with_its_waters": {"molecules": "H₂O₂ + 3 H₂O", "highest_filled_eV": -10.452}}, "mechanism": "oxidation in several steps", "lowest_path_found": [{"point": "the reactants' complex", "molecules": "Ge₂Si₃H₁₂O₂ + H₂O₂ + 3 H₂O", "free_energy_at_25_C_kJ_per_mol": {"ωB97M-V": 33.0, "PBE0-D3(BJ)": 30.9, "r²SCAN-D4": 29.2, "LC-ωPBE-D3(BJ)": 32.6, "ωB97M-V in C-PCM": 42.2}, "energy_without_thermal_terms_by_ωB97M-V_kJ_per_mol": -31.1, "centre": "Si3", "centre's_charge": 1.1, "centre's_neighbours": [{"atoms": "Si3–Ge7", "group": "GeH₃, which leaves", "length_ang": 2.395, "bond_order": 0.92, "charge": 0.18}, {"atoms": "Si3–O2", "group": "O(Si)", "length_ang": 1.659, "bond_order": 0.71, "charge": -1.0, "hydrogen_bonds_accepted": 1, "angle_from_the_leaving_atom": 110}, {"atoms": "Si3–Ge4", "group": "GeH₃", "length_ang": 2.398, "bond_order": 0.92, "charge": 0.17, "angle_from_the_leaving_atom": 114}, {"atoms": "Si3–O5", "group": "O(Si)", "length_ang": 1.658, "bond_order": 0.73, "charge": -0.98, "hydrogen_bonds_accepted": 1, "angle_from_the_leaving_atom": 107}]}, {"point": "saddle 1", "what": "Between the two ends of its descents, Si3–O9 forms and H26 moves from O9 to O12.", "unstable_mode_per_cm": "411i", "that_mode_mostly_changes": ["O9–H26", "O12–H26"], "free_energy_at_25_C_kJ_per_mol": {"ωB97M-V": 66.5, "PBE0-D3(BJ)": 65.8, "r²SCAN-D4": 54.9, "LC-ωPBE-D3(BJ)": 67.3, "ωB97M-V in C-PCM": 71.7}, "energy_without_thermal_terms_by_ωB97M-V_kJ_per_mol": 7.7, "note": "By ωB97M-V, with the thermal terms, it lies under a neighbouring minimum, and so is no barrier from that side.", "centre": "Si3", "centre's_charge": 1.11, "centre's_neighbours": [{"atoms": "Si3–Ge7", "group": "GeH₃, which leaves", "length_ang": 2.405, "bond_order": 0.89, "charge": 0.17}, {"atoms": "Si3–O2", "group": "O(Si)", "length_ang": 1.733, "bond_order": 0.56, "charge": -1.03, "hydrogen_bonds_accepted": 0, "angle_from_the_leaving_atom": 94}, {"atoms": "Si3–Ge4", "group": "GeH₃", "length_ang": 2.401, "bond_order": 0.9, "charge": 0.16, "angle_from_the_leaving_atom": 124}, {"atoms": "Si3–O5", "group": "O(Si)", "length_ang": 1.705, "bond_order": 0.66, "charge": -0.98, "hydrogen_bonds_accepted": 1, "angle_from_the_leaving_atom": 120}, {"atoms": "Si3–O9", "group": "O(O)", "length_ang": 2.003, "bond_order": 0.36, "charge": -0.46, "hydrogen_bonds_accepted": 1, "angle_from_the_leaving_atom": 84}], "other_changing_bonds": [{"atoms": "O9–H26", "length_ang": 1.268, "bond_order": 0.36}, {"atoms": "O12–H26", "length_ang": 1.157, "bond_order": 0.47}]}, {"point": "intermediate 1", "what": "an adduct", "molecules": "Ge₂Si₃H₁₃O₄⁻ + H₃O⁺ + 2 H₂O", "free_energy_at_25_C_kJ_per_mol": {"ωB97M-V": 71.7, "PBE0-D3(BJ)": 71.0, "r²SCAN-D4": 59.6, "LC-ωPBE-D3(BJ)": 74.1, "ωB97M-V in C-PCM": 79.9}, "energy_without_thermal_terms_by_ωB97M-V_kJ_per_mol": 4.9, "centre": "Si3", "centre's_charge": 1.14, "centre's_neighbours": [{"atoms": "Si3–Ge7", "group": "GeH₃, which leaves", "length_ang": 2.412, "bond_order": 0.88, "charge": 0.15}, {"atoms": "Si3–O2", "group": "O(Si)", "length_ang": 1.75, "bond_order": 0.54, "charge": -1.03, "hydrogen_bonds_accepted": 0, "angle_from_the_leaving_atom": 92}, {"atoms": "Si3–Ge4", "group": "GeH₃", "length_ang": 2.405, "bond_order": 0.89, "charge": 0.14, "angle_from_the_leaving_atom": 124}, {"atoms": "Si3–O5", "group": "O(Si)", "length_ang": 1.713, "bond_order": 0.64, "charge": -0.98, "hydrogen_bonds_accepted": 1, "angle_from_the_leaving_atom": 121}, {"atoms": "Si3–O9", "group": "O(O)", "length_ang": 1.899, "bond_order": 0.44, "charge": -0.5, "hydrogen_bonds_accepted": 1, "angle_from_the_leaving_atom": 84}]}, {"point": "saddle 2", "what": "Between the two ends of its descents, Ge7–O8 forms, Si3–Ge7 breaks, O8–O9 breaks, H28 moves from O10 to O11 and H30 moves from O11 to O9.", "unstable_mode_per_cm": "333i", "that_mode_mostly_changes": ["O8–O9", "Ge7–O8"], "free_energy_at_25_C_kJ_per_mol": {"ωB97M-V": 102.8, "PBE0-D3(BJ)": 88.3, "r²SCAN-D4": 57.1, "LC-ωPBE-D3(BJ)": 119.6, "ωB97M-V in C-PCM": 111.3}, "energy_without_thermal_terms_by_ωB97M-V_kJ_per_mol": 32.7, "centre": "Si3", "centre's_charge": 1.26, "centre's_neighbours": [{"atoms": "Si3–Ge7", "group": "GeH₃, which leaves", "length_ang": 2.549, "bond_order": 0.64, "charge": 0.07}, {"atoms": "Si3–O2", "group": "O(Si)", "length_ang": 1.729, "bond_order": 0.56, "charge": -1.01, "hydrogen_bonds_accepted": 1, "angle_from_the_leaving_atom": 168}, {"atoms": "Si3–Ge4", "group": "GeH₃", "length_ang": 2.42, "bond_order": 0.85, "charge": 0.12, "angle_from_the_leaving_atom": 92}, {"atoms": "Si3–O5", "group": "O(Si)", "length_ang": 1.708, "bond_order": 0.61, "charge": -0.99, "hydrogen_bonds_accepted": 1, "angle_from_the_leaving_atom": 94}, {"atoms": "Si3–O8", "group": "O(O)", "length_ang": 1.72, "bond_order": 0.66, "charge": -0.54, "hydrogen_bonds_accepted": 1, "angle_from_the_leaving_atom": 75}], "other_changing_bonds": [{"atoms": "Ge7–O8", "length_ang": 2.694, "bond_order": 0.12}, {"atoms": "O8–O9", "length_ang": 1.59, "bond_order": 0.85}, {"atoms": "O10–H28", "length_ang": 1.047, "bond_order": 0.61}, {"atoms": "O11–H28", "length_ang": 1.481, "bond_order": 0.22}]}, {"point": "the products' complex", "molecules": "Ge₂Si₃H₁₂O₃ + 4 H₂O", "free_energy_at_25_C_kJ_per_mol": {"ωB97M-V": -447.1, "PBE0-D3(BJ)": -428.6, "r²SCAN-D4": -439.7, "LC-ωPBE-D3(BJ)": -441.3, "ωB97M-V in C-PCM": -436.3}, "energy_without_thermal_terms_by_ωB97M-V_kJ_per_mol": -513.9, "centre": "Si3", "centre's_charge": 1.53, "centre's_neighbours": [{"atoms": "Si3–Ge7", "group": "GeH₃(O), which leaves", "length_ang": 3.166, "bond_order": 0, "charge": 0.81}, {"atoms": "Si3–O2", "group": "O(Si)", "length_ang": 1.65, "bond_order": 0.7, "charge": -1.0, "hydrogen_bonds_accepted": 1}, {"atoms": "Si3–Ge4", "group": "GeH₃", "length_ang": 2.372, "bond_order": 0.9, "charge": 0.18}, {"atoms": "Si3–O5", "group": "O(Si)", "length_ang": 1.635, "bond_order": 0.73, "charge": -1.0, "hydrogen_bonds_accepted": 0}, {"atoms": "Si3–O9", "group": "O(Ge)", "length_ang": 1.631, "bond_order": 0.78, "charge": -0.96, "hydrogen_bonds_accepted": 1}], "imaginary_modes_counted_as_real_per_cm": ["18i"]}], "barrier": {"at_25_C_kJ_per_mol": {"ωB97M-V": 102.8, "PBE0-D3(BJ)": 88.3, "r²SCAN-D4": 59.6, "LC-ωPBE-D3(BJ)": 119.6, "ωB97M-V in C-PCM": 111.3}, "range_over_the_methods_kJ_per_mol": 60.0, "that_range_as_percent_of_ωB97M-V's_barrier": 58, "by_ωB97M-V_it_runs": "from the separate reactants to saddle 2", "its_parts_by_ωB97M-V_kJ_per_mol": {"energy_in_a_vacuum": -3.9, "the_continuum": 36.6, "zero_point_energy": 5.6, "thermal_enthalpy": -6.0, "minus_T_times_entropy": 70.5}, "the_same_rise_by_the_structures'_B3LYP-D4_kJ_per_mol": 94.7}, "rates": [{"celsius": 25, "barrier_by_ωB97M-V_kJ_per_mol": 102.8, "log10_of_the_rate_per_second_with_1_mol_per_L_of_etchant": {"ωB97M-V": -5.2, "PBE0-D3(BJ)": -2.7, "r²SCAN-D4": 2.4, "LC-ωPBE-D3(BJ)": -8.2, "ωB97M-V in C-PCM": -6.7}, "log10_of_the_dilute_rate_constant_from_the_separate_reactants_by_ωB97M-V_L_per_mol_s": -5.2}, {"celsius": 80, "barrier_by_ωB97M-V_kJ_per_mol": 115.4, "log10_of_the_rate_per_second_with_1_mol_per_L_of_etchant": {"ωB97M-V": -4.2, "PBE0-D3(BJ)": -2.1, "r²SCAN-D4": 2.4, "LC-ωPBE-D3(BJ)": -6.7, "ωB97M-V in C-PCM": -5.5}}], "net_reaction": {"about": "That bond's reaction with the neutral reagent, between separate molecules in the continuum with no explicit water, each at 1 mol/L but for water, which is pure. The path's own products may differ from these, as by taking up water. Against eight measured equilibria, ωB97M-V's net reactions are 28 kJ/mol (109%) too favourable for the four in which HF replaces a borate's OH, and 6 (47%) off on average for the rest.", "smiles": "OO + [SiH3]O[Si]([GeH3])([GeH3])O[SiH3] >> O + [SiH3]O[Si]([GeH3])(O[SiH3])[O][GeH3]", "free_energy_at_25_C_kJ_per_mol": {"ωB97M-V": -473.3, "PBE0-D3(BJ)": -451.0, "r²SCAN-D4": -463.4, "LC-ωPBE-D3(BJ)": -466.8, "CCSD(T)": -478.1, "ωB97M-V in C-PCM": -470.0}, "energy_without_thermal_terms_by_ωB97M-V_kJ_per_mol": -490.5}, "starts_in_the_search": 8971, "series": ["Si–GeH₃, with GeH₃ or OSiH₃ on the centre, in which what changes is the number of OSiH₃ groups on the centre", "Si(OSiH₃)₂(GeH₃)–GeH₃ with each etchant"], "structures_ang": {"the separate cluster": ["Si -0.542 -0.735 2.701", "O -0.265 -0.852 1.081", "Si 0.354 -0.154 -0.276", "Ge 0.014 -1.708 -2.064", "Ge 2.636 0.463 0.093", "O -0.474 1.237 -0.580", "Si -1.957 1.909 -0.843", "H -0.827 -2.094 3.216", "H 0.654 -0.180 3.380", "H -1.705 0.151 2.946", "H -1.479 -2.077 -2.194", "H 0.810 -3.005 -1.810", "H 0.483 -1.113 -3.408", "H 2.746 1.487 1.244", "H 3.237 1.099 -1.177", "H 3.487 -0.770 0.461", "H -2.732 1.923 0.420", "H -1.749 3.294 -1.323", "H -2.692 1.125 -1.865"], "the reactants' complex": ["Si -1.013 -1.055 2.314", "O -0.352 -0.027 1.189", "Si 1.115 0.630 0.779", "Ge 1.802 2.133 2.517", "O 0.857 1.453 -0.638", "Si 0.568 2.992 -1.205", "Ge 2.683 -1.119 0.310", "O 0.180 -0.386 -2.655", "O -0.948 0.414 -3.056", "O -0.539 -2.759 -1.354", "O -3.135 -2.271 -0.654", "O -2.437 0.373 -0.862", "H -2.477 -0.854 2.286", "H -0.471 -0.732 3.654", "H -0.676 -2.453 1.962", "H 0.716 3.194 2.789", "H 2.042 1.332 3.812", "H 3.112 2.849 2.134", "H -0.886 3.266 -1.177", "H 1.281 3.958 -0.338", "H 1.084 3.056 -2.588", "H 2.475 -2.293 1.289", "H 2.513 -1.640 -1.131", "H 4.124 -0.597 0.474", "H 0.641 0.203 -2.016", "H -1.550 0.379 -2.249", "H 0.034 -2.837 -0.576", "H -0.271 -1.915 -1.783", "H -3.703 -2.615 -1.359", "H -2.801 -0.545 -0.795", "H -2.216 -2.541 -0.906", "H -1.755 0.406 -0.166"], "saddle 1": ["Si 2.347 -2.953 -0.586", "O 1.650 -1.514 -0.277", "Si 0.340 -0.649 0.456", "Ge 0.409 -1.793 2.566", "O 1.190 0.828 0.410", "Si 2.841 1.017 0.310", "Ge -1.223 -1.173 -1.295", "O -0.736 1.248 2.327", "O -1.164 0.448 1.197", "O -0.018 2.853 -1.152", "O -4.153 1.282 -1.769", "O -2.310 2.157 -0.076", "H 3.379 -3.267 0.437", "H 1.350 -4.056 -0.594", "H 3.005 -2.901 -1.917", "H -0.921 -1.799 3.353", "H 0.813 -3.275 2.353", "H 1.488 -1.196 3.503", "H 3.541 0.163 1.297", "H 3.090 2.442 0.635", "H 3.349 0.747 -1.054", "H -2.714 -1.181 -0.886", "H -0.903 -2.574 -1.868", "H -1.081 -0.170 -2.465", "H 0.085 1.653 1.977", "H -1.810 1.293 0.507", "H 0.442 2.185 -0.597", "H -1.538 2.547 -0.587", "H -4.140 1.759 -2.614", "H -3.950 0.361 -2.001", "H 0.322 3.710 -0.852", "H -2.980 1.809 -0.738"], "intermediate 1": ["Si 2.369 -2.845 -0.608", "O 1.652 -1.421 -0.287", "Si 0.336 -0.578 0.499", "Ge 0.529 -1.758 2.585", "O 1.202 0.899 0.437", "Si 2.853 1.075 0.352", "Ge -1.207 -1.167 -1.259", "O -0.742 1.216 2.353", "O -1.121 0.425 1.191", "O -0.016 2.867 -1.135", "O -4.018 1.368 -1.855", "O -2.285 2.213 -0.115", "H 3.456 -3.122 0.370", "H 1.406 -3.977 -0.559", "H 2.968 -2.800 -1.968", "H -0.768 -1.822 3.426", "H 0.970 -3.227 2.347", "H 1.621 -1.150 3.503", "H 3.544 0.193 1.319", "H 3.117 2.489 0.716", "H 3.369 0.840 -1.016", "H -1.035 -0.210 -2.466", "H -2.714 -1.153 -0.903", "H -0.893 -2.587 -1.787", "H 0.050 1.685 2.018", "H -1.874 1.406 0.422", "H 0.453 2.175 -0.613", "H -1.476 2.570 -0.624", "H -3.938 0.401 -1.922", "H -4.934 1.526 -1.577", "H 0.089 2.602 -2.062", "H -2.964 1.866 -0.787"], "saddle 2": ["Si 2.620 1.156 -0.702", "O 1.304 1.282 0.278", "Si 0.210 0.115 0.933", "Ge 1.529 -0.124 2.948", "O 0.493 -1.056 -0.279", "Si 1.092 -2.604 -0.299", "Ge -1.730 -1.174 1.970", "O -1.160 1.127 0.691", "O -0.921 2.552 0.028", "O -0.932 -0.302 -2.473", "O -0.550 2.178 -2.664", "O -3.053 0.220 -1.184", "H 3.373 2.430 -0.619", "H 2.228 0.915 -2.112", "H 3.496 0.041 -0.262", "H 1.326 1.136 3.827", "H 1.147 -1.337 3.829", "H 3.049 -0.222 2.667", "H 2.039 -2.710 -1.433", "H -0.018 -3.567 -0.487", "H 1.790 -2.878 0.979", "H -1.201 -2.623 2.220", "H -2.114 -0.653 3.385", "H -3.086 -1.383 1.233", "H -2.537 0.587 -0.430", "H 0.061 2.569 0.111", "H -0.325 -0.608 -1.743", "H -0.702 0.705 -2.647", "H -1.237 2.589 -3.212", "H -0.786 2.397 -1.725", "H -3.540 -0.530 -0.805", "H -1.862 -0.228 -2.023"], "the products' complex": ["Si 0.945 -1.187 2.590", "O 1.110 -0.653 1.027", "Si 0.681 -1.158 -0.485", "Ge 2.528 -0.921 -1.954", "O 0.221 -2.717 -0.311", "Si -0.639 -4.009 -0.866", "Ge -2.284 -0.052 -0.405", "O 0.369 2.406 -1.583", "O -0.564 -0.253 -1.023", "O -1.740 3.704 -0.378", "O -0.730 2.959 2.075", "O 1.666 2.219 0.887", "H -0.467 -1.546 2.856", "H 1.365 -0.077 3.472", "H 1.810 -2.370 2.810", "H 2.096 -1.187 -3.409", "H 3.629 -1.933 -1.579", "H 3.118 0.499 -1.866", "H -1.359 -3.644 -2.109", "H 0.299 -5.123 -1.139", "H -1.610 -4.416 0.176", "H -2.929 -1.442 -0.495", "H -2.173 0.456 1.038", "H -2.898 0.967 -1.368", "H 0.932 2.414 -0.773", "H -1.023 3.259 -0.898", "H 0.019 1.493 -1.590", "H -2.545 3.212 -0.600", "H -1.157 2.124 2.322", "H -1.180 3.229 1.236", "H 1.651 1.247 0.963", "H 0.858 2.501 1.380"]}, "run_times": ["search by a learned potential (OrbMol-v2) plus a model of solvation (32 atoms): 877 s on 32 vCPUs (Intel Xeon).", "convergence of saddles, with the descents to their ends, by B3LYP-D4 in C-PCM water, in PySCF, 3 runs (32 atoms): 986 to 3,173 s each on 16 vCPUs (AMD EPYC).", "relaxation of the lowest candidates by B3LYP-D4 in C-PCM water, in PySCF, 3 runs (32 atoms): 751 to 946 s each on 16 vCPUs (AMD EPYC, Intel Xeon).", "vibrations by B3LYP-D4 in C-PCM water, in PySCF, 5 runs (32 atoms): 1,031 to 2,052 s each on 32 vCPUs (AMD EPYC, Intel Xeon).", "def2-TZVPD single points in PySCF, in four functionals in SMD water, and in ωB97M-V also in C-PCM and a vacuum, 7 runs (32 atoms): 740 to 1,368 s each on 8 vCPUs (AMD EPYC, Intel Xeon).", "search by a learned potential (OrbMol-v2) plus a model of solvation, 3 runs (13 to 20 atoms): 121 to 228 s each on 16 vCPUs (AMD EPYC).", "relaxation of the lowest candidates by B3LYP-D4 in C-PCM water, in PySCF, 2 runs (19 to 20 atoms): 255 to 553 s each on 8 vCPUs (AMD EPYC, Intel Xeon).", "vibrations by B3LYP-D4 in C-PCM water, in PySCF, 2 runs (19 to 20 atoms): 465 to 673 s each on 16 vCPUs (AMD EPYC, Intel Xeon).", "relaxation of the lowest candidates by B3LYP-D4 in C-PCM water, in PySCF, 3 runs (3 to 13 atoms): 17 to 130 s each on 4 vCPUs (AMD EPYC).", "vibrations by B3LYP-D4 in C-PCM water, in PySCF, 3 runs (3 to 13 atoms): 7 to 184 s each on 4 vCPUs (AMD EPYC, Intel Xeon).", "search by a learned potential (OrbMol-v2) plus a model of solvation, 2 runs (3 to 4 atoms): 10 to 60 s each on 4 vCPUs (AMD EPYC).", "def2-TZVPD single points in PySCF, in four functionals in SMD water, and in ωB97M-V also in C-PCM and a vacuum, 5 runs (3 to 20 atoms): 18 to 488 s each on 4 vCPUs (AMD EPYC, Intel Xeon)."]}